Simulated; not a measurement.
{"molecule": "AsMe2(iPr)", "what": "How isopropyldimethylarsine ionises, takes up an electron and breaks into ions, in the gas", "formula": "C5H13As", "ligands": {"Me": "methyl", "iPr": "isopropyl"}, "about": "Each species is calculated as one molecule in vacuum, in its lowest form found. Molecules are chosen to fill series, and some have never been made.", "series": ["The ions of MMe2(iPr), in the gas", "The ions of As(iPr)X2, in the gas", "The ions of AsMe2X, in the gas", "The ions of AsMe₃₋ₙ(iPr)ₙ, in the gas", "Ions by the loss of Me from MMe2(iPr), in the gas", "Ions by the loss of X from As(iPr)X2, in the gas", "Ions by the loss of Me from AsMe2X, in the gas", "Ions by the loss of iPr from MMe2(iPr), in the gas", "Ions by the loss of iPr from As(iPr)X2, in the gas", "Ions by the loss of X from AsMe2X, in the gas"], "method": {"program": "PySCF 2.15.1, with density fitting. Our own code converges most of its orbitals, by direct minimisation, moves the atoms, and does some of its sums in a faster order.", "structures": "Relaxed in ωB97X-D3(BJ) and def2-TZVP (def2-SVP on C and H past 12 atoms), with core potentials beyond Kr, and with diffuse s and p functions for an anion. Differences of its forces gave the harmonic vibrations. Hirshfeld's charges and spins rest on spherical, spin-restricted Hartree–Fock atoms in their ground configurations, with fractional fillings.", "search": "A neutral's shapes, conformers and spins were searched with the learned potential OrbMol-v2, and then with DFT. Each ion was relaxed in its likely spins, first in def2-SVP, from the neutral's structure, from forms that the potential proposed and, with up to 8 atoms, from stretched and bent ones. It's the lowest form that any start reached, even if its bonds changed. Other isomers weren't searched for, and may lie lower.", "energies": "Differences of single points on those structures, with all electrons and scalar relativity (X2C), in x2c-TZVPPall with diffuse s, p and d functions (on H, x2c-TZVPall with a diffuse s). Each electronic state is the lowest found in ωB97X-D3(BJ), and the other methods start from it. Open shells are unrestricted, and so is a singlet where that was found to lower it. The main method is ωB97M-V, whose VV10 term is added after convergence, and B2GP-PLYP is a double hybrid. Each species has the spin that is lowest in ωB97M-V, unless all three other functionals put another lower. PBE0, and r²SCAN more so, tend to spread a hole or an extra electron too widely, which makes such ions too stable. An anion counts only if it holds its electron, in ωB97M-V and at its own structure, since the energy of one that doesn't depends on the basis.", "CCSD(T)": "On BHandHLYP's determinant of the same state, in x2c-QZVPPall with diffuse s to f functions (on H, x2c-TZVPPall with diffuse s and p). The empty orbitals are cut to the natural ones with fillings over about 10⁻⁴, and MP2 adds the rest. The valence is correlated, with the outer core of groups 1 to 12 and the filled d shell of groups 13 and 14. It isn't extrapolated to a complete basis.", "shared_terms": "Every method's value includes the same spin–orbit shift, from two-component X2C with Boettger's screening, in a split-valence basis, with 30% exact and 70% non-collinear Slater exchange, whose spin part is scaled where a transition metal's spin would otherwise change. In tests that scaling itself lowered a state by up to 0.14 eV (2% of an ionisation energy), and which states had it isn't recorded. The shift can also miss much of a degenerate level's lowering, which matters most in small radicals of heavy metals. Adiabatic values and thresholds are for 0 K, with the same unscaled zero-point energies. Vertical ones have none. An affinity is positive where the anion lies below the neutral.", "neutrals_whose_search_was_refined_in_PBE0-D3(BJ)_in_dft": ["AsMe2(iPr)", "CH3", "AsMe2", "iPr"]}, "checks_against_measurements": ["On 58 measured vertical ionisation energies of main-group molecules (all closed-shell, and mostly halides, hydrides and organics), ωB97M-V is off by a mean of 0.14 eV (1.3%), which passes the limit of 3% that was set beforehand, as do its trends. Its mean signed error is -0.7%, and its largest is 0.64 eV. Its differences between related molecules are 8% off, and 123 of the 123 that are clearly not zero have the right sign. The other methods' mean errors are PBE0-D3(BJ) 2.6% on 58, r²SCAN-D4 3.9% on 58, B2GP-PLYP-D3(BJ) 1.5% on 58, CCSD(T) 0.8% on 57.", "On 34 measured adiabatic ionisation energies of main-group molecules (mostly small hydrides, halides and alkyls, and none of Ga, In, Sn or Zn), ωB97M-V is off by a mean of 0.16 eV (1.6%), which passes the limit of 3% that was set beforehand, as do its trends. Its mean signed error is -1.5%, and its largest is 0.49 eV. Its differences between related molecules are 6% off, and 62 of the 63 that are clearly not zero have the right sign. The other methods' mean errors are PBE0-D3(BJ) 2.0% on 52, r²SCAN-D4 2.6% on 52, B2GP-PLYP-D3(BJ) 1.4% on 52, CCSD(T) 0.7% on 52. Cases that ωB97M-V was probably fitted to don't count for it.", "On 16 measured thresholds of dissociative ionisation (of halomethanes, three hydrides and three carbonyls), ωB97M-V is off by a mean of 0.25 eV (2.1%), which passes the limit of 3% that was set beforehand, as do its trends. It had no case like this one, so this counts as unchecked.", "Vertical affinities and the other thresholds have no check of their own."], "check_of_the_search": "120 of these molecules, of up to 25 atoms, were drawn at random and calculated again from other starts, with twice the search. Of 63 main-group ones, 59 kept their ionisation energies and adiabatic affinity within 0.05 eV (about 0.5% of an ionisation energy), and in 1 a value changed by over 0.2 eV or only one search found the ion. Of 57 with a transition metal, 54 kept their ionisation energies and adiabatic affinity within 0.05 eV (about 0.5% of an ionisation energy), and in none a value changed by over 0.2 eV or only one search found the ion.", "check_in_a_second_code": "Psi4 1.11 repeated ωB97M-V's single points for 56 small molecules drawn at random, from its own first guess and with no search for the electronic state. Of 99 adiabatic ionisation energies and affinities, 88 agree within 0.02 eV (about 0.2% of an ionisation energy, or 1% of an affinity), and 9 differ by over 0.1 eV. In 8 of those Psi4's total energies are the higher, as they would be if it stopped in a higher state. The median difference is 0.3 meV. ", "ionisation": {"vertical_ionisation_energy": {"eV": {"ωB97M-V": 8.38, "PBE0-D3(BJ)": 8.28, "r²SCAN-D4": 8.26, "B2GP-PLYP-D3(BJ)": 8.37, "CCSD(T)": 8.48}, "agreement": "They agree on its sign, and span 0.22 eV (3% of ωB97M-V's).", "of_which_eV": {"spin–orbit": 0.0}}, "adiabatic_ionisation_energy": {"eV": {"ωB97M-V": 7.77, "PBE0-D3(BJ)": 7.63, "r²SCAN-D4": 7.65, "B2GP-PLYP-D3(BJ)": 7.73, "CCSD(T)": 7.85}, "agreement": "They agree on its sign, and span 0.22 eV (3% of ωB97M-V's).", "of_which_eV": {"zero-point": 0.0, "spin–orbit": 0.0}}, "the_ion's_relaxation_from_the_neutral's_structure_in_ωB97M-V_eV": -0.62, "the_orbital_that_is_emptied_in_ωB97M-V": {"percent_on": {"As 4p": 60, "C 2p": 16, "As 4s": 12, "H 1s": 10}, "rms_radius_Å": 1.8, "without_that_electron_it_is_a": "doublet"}}, "attachment": {"notes": ["At the neutral's structure, AsMe2(iPr)⁻ isn't bound in these calculations, so no vertical affinity is given.", "No form of AsMe2(iPr)⁻ was found that holds its electron and lies less than 1 eV above AsMe2(iPr), in ωB97X-D3(BJ) and without zero-point energy."]}, "breaking": {"a_threshold_is": "The least energy that an electron has to bring, for two parts at rest in their lowest forms. An ion can appear later than that, since no barrier or rate of breaking is calculated, and attachment happens only at the molecule's resonances, which aren't calculated either. A negative threshold means that the step gives out energy. To break a bond into neutrals or an ion pair, an electron usually has to excite the molecule first, which can take several eV more than the energy given. Only the breaks that are listed were calculated, and another, such as one within a ligand or the loss of H2 or HX, may need less.", "breaks": [{"parts": [{"species": "AsMe(iPr)", "name": "isopropyl(methyl)arsenic", "spins": {"AsMe(iPr)": "doublet", "AsMe(iPr)⁺": "singlet", "AsMe(iPr)⁻": "singlet"}, "in_ωB97M-V_eV": {"adiabatic ionisation energy": 7.32, "adiabatic electron affinity": 0.79}}, {"species": "CH3", "name": "methyl radical", "spins": {"CH3": "doublet", "CH3⁺": "singlet", "CH3⁻": "singlet"}, "in_ωB97M-V_eV": {"adiabatic ionisation energy": 9.74, "adiabatic electron affinity": 0.05}}], "thresholds": [{"bond dissociation energy at 0 K": "AsMe2(iPr) → AsMe(iPr) + CH3", "eV": {"ωB97M-V": 2.78, "PBE0-D3(BJ)": 2.72, "r²SCAN-D4": 2.55, "B2GP-PLYP-D3(BJ)": 2.71, "CCSD(T)": 2.78}, "agreement": "They agree on its sign, and span 0.23 eV (8% of ωB97M-V's).", "of_which_eV": {"zero-point": -0.23, "spin–orbit": 0.0}}, {"dissociative ionisation": "e⁻ + AsMe2(iPr) → AsMe(iPr)⁺ + CH3 + 2 e⁻", "eV": {"ωB97M-V": 10.1, "PBE0-D3(BJ)": 10.04, "r²SCAN-D4": 9.94, "B2GP-PLYP-D3(BJ)": 10.09, "CCSD(T)": 10.22}, "agreement": "They agree on its sign, and span 0.28 eV (3% of ωB97M-V's).", "of_which_eV": {"zero-point": -0.24, "spin–orbit": 0.0}, "dissociation_energy_of_AsMe2(iPr)⁺_into_these_in_ωB97M-V_eV": 2.33}, {"dissociative ionisation": "e⁻ + AsMe2(iPr) → AsMe(iPr) + CH3⁺ + 2 e⁻", "eV": {"ωB97M-V": 12.52, "PBE0-D3(BJ)": 12.71, "r²SCAN-D4": 12.7, "B2GP-PLYP-D3(BJ)": 12.48, "CCSD(T)": 12.59}, "agreement": "They agree on its sign, and span 0.23 eV (2% of ωB97M-V's).", "of_which_eV": {"zero-point": -0.19, "spin–orbit": 0.0}, "dissociation_energy_of_AsMe2(iPr)⁺_into_these_in_ωB97M-V_eV": 4.75}, {"dissociative attachment": "e⁻ + AsMe2(iPr) → AsMe(iPr)⁻ + CH3", "eV": {"ωB97M-V": 1.99, "PBE0-D3(BJ)": 2.0, "r²SCAN-D4": 1.81, "B2GP-PLYP-D3(BJ)": 1.95, "CCSD(T)": 1.92}, "agreement": "They agree on its sign, and span 0.19 eV (10% of ωB97M-V's).", "of_which_eV": {"zero-point": -0.27, "spin–orbit": 0.0}}, {"dissociative attachment": "e⁻ + AsMe2(iPr) → AsMe(iPr) + CH3⁻", "eV": {"ωB97M-V": 2.73, "PBE0-D3(BJ)": 2.79, "r²SCAN-D4": 2.68, "B2GP-PLYP-D3(BJ)": 2.76, "CCSD(T)": 2.73}, "agreement": "They agree on its sign, and span 0.11 eV (4% of ωB97M-V's).", "of_which_eV": {"zero-point": -0.26, "spin–orbit": 0.0}}, {"ion pair": "e⁻ + AsMe2(iPr) → AsMe(iPr)⁺ + CH3⁻ + e⁻", "eV": {"ωB97M-V": 10.04, "PBE0-D3(BJ)": 10.11, "r²SCAN-D4": 10.07, "B2GP-PLYP-D3(BJ)": 10.14, "CCSD(T)": 10.17}, "agreement": "They agree on its sign, and span 0.13 eV (1% of ωB97M-V's).", "of_which_eV": {"zero-point": -0.27, "spin–orbit": 0.0}}]}, {"parts": [{"species": "AsMe2", "name": "dimethylarsenic", "spins": {"AsMe2": "doublet", "AsMe2⁺": "singlet", "AsMe2⁻": "singlet"}, "in_ωB97M-V_eV": {"adiabatic ionisation energy": 7.77, "adiabatic electron affinity": 0.64}}, {"species": "iPr", "name": "isopropyl radical", "spins": {"iPr": "doublet", "iPr⁺": "singlet", "iPr⁻": "singlet"}, "in_ωB97M-V_eV": {"adiabatic ionisation energy": 7.24, "adiabatic electron affinity": -0.29}}], "thresholds": [{"bond dissociation energy at 0 K": "AsMe2(iPr) → AsMe2 + iPr", "eV": {"ωB97M-V": 2.52, "PBE0-D3(BJ)": 2.42, "r²SCAN-D4": 2.26, "B2GP-PLYP-D3(BJ)": 2.5, "CCSD(T)": 2.59}, "agreement": "They agree on its sign, and span 0.33 eV (13% of ωB97M-V's).", "of_which_eV": {"zero-point": -0.2, "spin–orbit": 0.0}}, {"dissociative ionisation": "e⁻ + AsMe2(iPr) → AsMe2⁺ + iPr + 2 e⁻", "eV": {"ωB97M-V": 10.29, "PBE0-D3(BJ)": 10.28, "r²SCAN-D4": 10.21, "B2GP-PLYP-D3(BJ)": 10.33, "CCSD(T)": 10.45}, "agreement": "They agree on its sign, and span 0.24 eV (2% of ωB97M-V's).", "of_which_eV": {"zero-point": -0.23, "spin–orbit": -0.01}, "dissociation_energy_of_AsMe2(iPr)⁺_into_these_in_ωB97M-V_eV": 2.52}, {"dissociative ionisation": "e⁻ + AsMe2(iPr) → AsMe2 + iPr⁺ + 2 e⁻", "eV": {"ωB97M-V": 9.76, "PBE0-D3(BJ)": 9.8, "r²SCAN-D4": 9.68, "B2GP-PLYP-D3(BJ)": 9.83, "CCSD(T)": 10.01}, "agreement": "They agree on its sign, and span 0.33 eV (3% of ωB97M-V's).", "of_which_eV": {"zero-point": -0.19, "spin–orbit": 0.0}, "dissociation_energy_of_AsMe2(iPr)⁺_into_these_in_ωB97M-V_eV": 1.99}, {"dissociative attachment": "e⁻ + AsMe2(iPr) → AsMe2⁻ + iPr", "eV": {"ωB97M-V": 1.88, "PBE0-D3(BJ)": 1.85, "r²SCAN-D4": 1.69, "B2GP-PLYP-D3(BJ)": 1.9, "CCSD(T)": 1.89}, "agreement": "They agree on its sign, and span 0.21 eV (11% of ωB97M-V's).", "of_which_eV": {"zero-point": -0.23, "spin–orbit": 0.0}}, {"dissociative attachment": "e⁻ + AsMe2(iPr) → AsMe2 + iPr⁻", "eV": {"ωB97M-V": 2.81, "PBE0-D3(BJ)": 2.83, "r²SCAN-D4": 2.68, "B2GP-PLYP-D3(BJ)": 2.85, "CCSD(T)": 2.82}, "agreement": "They agree on its sign, and span 0.17 eV (6% of ωB97M-V's).", "of_which_eV": {"zero-point": -0.25, "spin–orbit": 0.0}}, {"ion pair": "e⁻ + AsMe2(iPr) → AsMe2⁻ + iPr⁺ + e⁻", "eV": {"ωB97M-V": 9.12, "PBE0-D3(BJ)": 9.23, "r²SCAN-D4": 9.12, "B2GP-PLYP-D3(BJ)": 9.24, "CCSD(T)": 9.3}, "agreement": "They agree on its sign, and span 0.18 eV (2% of ωB97M-V's).", "of_which_eV": {"zero-point": -0.22, "spin–orbit": 0.0}}]}], "notes": ["In ωB97M-V the lowest dissociative ionisation here is e⁻ + AsMe2(iPr) → AsMe2 + iPr⁺ + 2 e⁻, at 9.76 eV. It's the lowest in the other methods too.", "In ωB97M-V the lowest dissociative attachment here is e⁻ + AsMe2(iPr) → AsMe2⁻ + iPr, at 1.88 eV. It's the lowest in the other methods too."]}, "structures": [{"species": "AsMe2(iPr)", "spin": "singlet", "in_ωB97X-D3(BJ)": {"parts": [{"part": "As", "count": 1, "Hirshfeld_charge_e": 0.15}, {"part": "Me", "count": 2, "distances_Å": {"As–C": 1.958}, "Hirshfeld_charge_e": -0.06}, {"part": "iPr", "count": 1, "distances_Å": {"As–C": 1.972}, "Hirshfeld_charge_e": -0.05}], "angles_degrees": {"C–As–C": [96, 98]}, "zero_point_energy_eV": 4.602, "atoms_Å": "As 0.000 0.000 0.000; C 1.104 0.258 1.596; H 1.339 1.323 1.750; H 0.556 -0.117 2.473; H 2.040 -0.311 1.510; C -1.412 1.257 0.509; H -0.997 2.251 0.739; H -2.150 1.350 -0.300; H -1.929 0.871 1.400; C 0.179 1.445 -2.481; C 0.996 1.193 -1.214; C 2.360 0.583 -1.537; H 0.727 2.098 -3.182; H -0.034 0.498 -3.007; H -0.785 1.929 -2.260; H 1.139 2.146 -0.676; H 2.247 -0.403 -2.019; H 2.928 1.229 -2.229; H 2.974 0.446 -0.633"}}, {"species": "AsMe2(iPr)⁺", "spin": "doublet", "⟨S²⟩_in_ωB97M-V": 0.75, "starts_relaxed": {"by the learned potential": 22, "by DFT": 3}, "in_ωB97X-D3(BJ)": {"parts": [{"part": "As", "count": 1, "Hirshfeld_charge_e": 0.51, "Hirshfeld_spin": 0.71}, {"part": "Me", "count": 2, "distances_Å": {"As–C": 1.913}, "Hirshfeld_charge_e": 0.14, "Hirshfeld_spin": 0.09}, {"part": "iPr", "count": 1, "distances_Å": {"As–C": 1.941}, "Hirshfeld_charge_e": 0.22, "Hirshfeld_spin": 0.11}], "angles_degrees": {"C–As–C": [110, 112]}, "zero_point_energy_eV": 4.605, "atoms_Å": "As 0.000 0.000 0.000; C -0.984 -1.636 0.125; H -1.858 -1.592 -0.538; H -0.336 -2.474 -0.165; H -1.307 -1.767 1.169; C 1.436 -0.013 1.264; H 1.001 -0.002 2.277; H 2.029 -0.928 1.128; H 2.071 0.870 1.121; C -1.931 1.406 1.501; C -1.132 1.564 0.200; C -0.287 2.836 0.147; H -1.274 1.386 2.384; H -2.563 0.506 1.504; H -2.597 2.276 1.606; H -1.811 1.520 -0.667; H 0.415 2.892 0.994; H -0.950 3.712 0.212; H 0.283 2.919 -0.791"}}], "run_times": ["ωB97X-D3(BJ) relaxations of a neutral species, with its vibrations, and its single points in four functionals and with spin–orbit coupling, and its ions at that structure, its Hartree–Fock orbitals and its dipole in small fields, in PySCF (19 atoms): 474 s on 8 vCPUs (AMD EPYC).", "CCSD(T) in a quadruple-zeta basis, in PySCF, 3 runs (19 atoms): 502 to 3,782 s each on 16 vCPUs (AMD EPYC, Intel Xeon).", "search over the ions' shapes, conformers and spins, with the learned potential OrbMol-v2, 5 runs (4 to 19 atoms): 24 to 74 s each on 4 vCPUs (AMD EPYC).", "ωB97X-D3(BJ) relaxations of a cation, with its vibrations, and its single points in four functionals and with spin–orbit coupling, in PySCF (19 atoms): 686 s on 8 vCPUs (Intel Xeon).", "ωB97X-D3(BJ) relaxations of an anion, in PySCF (19 atoms): 244 s on 8 vCPUs (AMD EPYC).", "search over shapes, conformers and spins, with the learned potential OrbMol-v2 (15 atoms): 30 s on 4 vCPUs (AMD EPYC).", "ωB97X-D3(BJ) relaxations of a neutral species, with its vibrations, and its single points in four functionals and with spin–orbit coupling, and its ions at that structure, its Hartree–Fock orbitals and its dipole in small fields, in PySCF, 4 runs (4 to 15 atoms): 35 to 896 s each on 4 vCPUs (AMD EPYC).", "CCSD(T) in a quadruple-zeta basis, in PySCF, 6 runs (15 atoms): 167 to 1,181 s each on 8 vCPUs (AMD EPYC, Intel Xeon).", "ωB97X-D3(BJ) relaxations of a cation, with its vibrations, and its single points in four functionals and with spin–orbit coupling, in PySCF, 4 runs (4 to 15 atoms): 17 to 608 s each on 4 vCPUs (AMD EPYC).", "ωB97X-D3(BJ) relaxations of an anion, with its vibrations, and its single points in four functionals and with spin–orbit coupling, in PySCF, 4 runs (4 to 15 atoms): 29 to 572 s each on 4 vCPUs (AMD EPYC).", "CCSD(T) in a quadruple-zeta basis, in PySCF, 9 runs (4 to 10 atoms): 9 to 266 s each on 4 vCPUs (AMD EPYC, Intel Xeon)."]}